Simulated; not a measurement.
{"property": "capture of carriers at a defect's level", "host": "monoclinic HfO₂", "formula": "HfO2", "space_group": "P2_1/c", "defect": "Mo on a site of Hf", "symbol": "Mo_Hf", "level": "(-3/-4)", "series": ["Capture at the levels of Mo_Hf in monoclinic HfO₂", "Capture at the (-3/-4) level of Mo_Hf in monoclinic HfO₂, alone and with a neighbouring defect", "Capture at the (-3/-4) level of defects on a site of Hf in monoclinic HfO₂", "Capture at the (-3/-4) level of Mo on a cation's site, in several hosts"], "method": "Every value is calculated by DFT, and not measured, in our plane-wave PAW DFT code. Each is under its method's name: the screened hybrid HSE06; DD-r²SCAN, which is r²SCAN with a share of 1/ε∞ = 0.22 of unscreened exact exchange; the middle-range hybrid HISS; or plain r²SCAN, whose gap is too narrow. The cell has 144 sites, on r²SCAN's lattice, with one mean-value k-point and smooth cutoffs centred on 510 eV (HSE06 and HISS) and 540 eV (DD-r²SCAN and r²SCAN). Each charge's start came from a search of many sites, shapes and spins in r²SCAN and HSE06. HSE06 relaxed those starts. To find two states that a downhill path joins, one charge's structure is then given the other charge and relaxed. Each method relaxed both states at those spins, and followed each along the line through the minima, with closed shells kept unpolarised. Lower electronic states were searched for at both minima's structures, and not at the other points. The points take a looser SCF tolerance than the default, which moved a test's energy by under 0.2 meV. Where the carrier leaves its orbital on the defect, the difference of the two curves is extended as a straight line. Levels have Kumagai and Oba's correction (Phys. Rev. B 89, 195205), and count from that method's own band edges. The ions beyond the cell are added, as a second vibration that a point charge displaces, to the relaxation energies, Huang–Rhys factors, light, barriers and cross-sections. Cross-sections follow Alkauskas, Yan and Van de Walle (Phys. Rev. B 90, 075202), on each method's anharmonic curves. All take HSE06's electron–phonon coupling with the bands within 26 meV of the edge, uncorrected for the cell's charge, and a point charge's Sommerfeld factor at HSE06's harmonic mean mass. That analysis is by our own code. There is no spin–orbit coupling, dispersion term, vibrational entropy or narrowing of the gap by vibrations.", "lab_check": {"result": "This kind missed most of the marks that were set before it was compared with measurements. Only its levels passed. The figures are HSE06's, mostly for Si, Ge and GaN, and no gate oxide or silicon nitride was checked.", "levels": "Passed in HSE06 and DD-r²SCAN, and missed in the other two. 55 of 57 were found, and missed by 0.13 eV on average (10% of the gap), and by up to 0.67. DD-r²SCAN's missed by 0.13, HISS's by 0.18 and r²SCAN's by 0.28. Differences within a host missed by 0.14 eV, which is 90% of their mean size, though those over 0.2 eV had the right sign in 93% of pairs. The only three in oxides (Ga₂O₃ and ZnO) were all about 0.4 eV too shallow (34 to 71% of their depth). HSE06's gaps of GaN and AlN are 8% too narrow, and the other hybrids' 5 to 16% too wide. Oxides' gaps may be further off.", "relaxation_energies": "Missed. 20 were too large by 0.17 eV on average (53% of the measured mean), as an offset and not a factor, and the other hybrids' were larger still. In GaN about 0.07 eV of that comes from how the measured ones are defined. Changes within a host were good to 28%, and those over 0.1 eV had the right sign in 96% of pairs. Ten phonon energies were 37% too low, largely as they leave out the ions beyond the cell.", "light": "Missed. All 16 energies were too low, by 0.45 eV on average (17%; DD-r²SCAN's missed by 12% and HISS's by 11%) and by up to 1.3 in ZnO, though changes over 0.2 eV within a host all had the right sign. Ten widths in GaN were within 11% on average, but their order was unreliable.", "cross_sections": "Missed badly. 30 of 44 got a value. The 16 that release under three times their relaxation energy were off by a median factor of 10, and by up to 10⁵. The other 14 were off by a median factor of about 6,000, and by up to 10¹⁰ or more, nearly all too low, as were all 7 at attractive centres.", "barriers": "Missed. The cross-sections' own had a value for only 11, which missed by 0.02 eV on average, or as much as their size. Of the 16 classical barriers on the curves, 8 were under 0.1 eV, and the rest were 0.12 to 2.3 eV. So a high barrier or a small cross-section here doesn't show that the real capture is slow."}, "known_error": "A random sample, of 69 levels of 25 defects, was repeated in HSE06 in a cell about twice as large, at one k-point. In gaps over 2 eV the levels moved by 0.3% of the gap on average, the relaxation energies by 1.5% of their mean and the barriers by 5% of theirs. In narrower gaps those were 1.3%, 7% and 27%, the last mostly in a few cases. Cross-sections typically moved under twofold, but at worst by over 10⁵ (in Ge). By the later, fuller set of those repeats, about one in nine distances between the minima, and one in seven Huang–Rhys factors, moved by 10% or more. Searching 26 crossings in all coordinates changed their barriers by about 20% of their mean, and lowered 5 by over 0.1 eV. In a small cell, VASP's HSE06 repeated 172 sums of the two relaxation energies to 0.3% of their mean in the wider gaps, and to 0.5% in the narrower. In one more it ended in another electronic state, and was 55% higher. A barrier that rests on an extended curve is rough. Searching 47 defects again, with three times the random moves, found a state that was over 0.1 eV lower at 5 of their 154 stable charges (3%), all in oxides.", "definitions": "Q is the mass-weighted distance along the straight line from the higher charge's minimum (x = 0) to the lower's (x = 1). A charge's relaxation energy is its energy at the other's structure above its own minimum. Its phonon energy is from the cell's curvature along Q about that minimum, and its Huang–Rhys factor counts the phonons in its relaxation. A barrier on the curves is the least classical energy at which the two states meet, with the carrier at its band's edge. Tunnelling or a crossing off the line can make a real activation energy far lower, and a repulsive centre's field adds to it. Marcus's is (released − λ)²/4λ, for the mean relaxation energy λ, where the two are within twofold. A capture is inverted if it releases more than the final charge's relaxation energy. Light's energies are vertical ones, between the level and that band's edge. They're given where they lie in the gap and both charges keep the carrier on the defect, and don't show that it glows. A width is at half height, for a Gaussian. It takes one vibration along the line for all those in the cell, and so is narrower than they would give wherever soft and stiff ones both take part. A cross-section is for direct capture by many phonons alone, into one final structure, and is the coefficient over √(3kT/m), with the density-of-states mass. It leaves out capture through excited or hydrogen-like states, other vibrations, Auger capture and light, so a real one can be far larger. The carrier is taken to be in its band, though many oxides trap holes by themselves. A host's atom between the sites, with an empty site beside it, has sometimes just swung aside by about 1 Å, with its bonds whole. A small v is a vacancy.", "notes_with_values_in_HSE06_unless_they_name_another_method": ["In this host HSE06 traps a hole with no defect, about 0.11 eV from its band's edge. So a defect binds one only by as much as its level is deeper than that.", "Some of these results are doubtful; see the notes after them."], "band_gap_eV": {"HSE06": 5.72, "DD-r²SCAN": 6.58, "HISS": 6.58, "r²SCAN": 4.59}, "level_above_valence_band_eV": {"HSE06": 5.59, "DD-r²SCAN": 6.2, "HISS": 6.46, "r²SCAN": 4.74}, "distance_between_the_minima_u½Å": {"HSE06": 2.82, "DD-r²SCAN": 3.09, "HISS": 3.12, "r²SCAN": 2.78}, "longest_move_of_an_atom_Å": {"HSE06": 0.22, "DD-r²SCAN": 0.22, "HISS": 0.21, "r²SCAN": 0.22}, "part_of_each_relaxation_energy_from_ions_beyond_the_cell_eV": 0.28, "states": [{"charge": -3, "net_spin_μB": 1, "structure_in_HSE06": "One Mo lies 0.52 Å from a 7-fold site of Hf, with 6 O at 2.05 to 2.60 Å and 1 Hf at 2.69 Å. Of the host's other atoms, these have drawn together: Hf–O from 3.73 to 2.77 Å.", "relaxation_energy_eV": {"HSE06": 0.93, "DD-r²SCAN": 1.02, "HISS": 1.05, "r²SCAN": 0.86}, "phonon_energy_meV": {"HSE06": 26, "DD-r²SCAN": 25, "HISS": 24, "r²SCAN": 25}, "Huang_Rhys_factor": {"HSE06": 29.0, "DD-r²SCAN": 33.0, "HISS": 35.0, "r²SCAN": 27.0}}, {"charge": -4, "net_spin_μB": 0, "structure_in_HSE06": "One Mo lies 0.62 Å from a 7-fold site of Hf, with 5 O at 2.11 to 2.27 Å and 2 Hf at 2.71 to 2.74 Å. Of the host's other atoms, these have drawn together: Hf–O from 3.73 to 2.72 Å.", "relaxation_energy_eV": {"HSE06": 0.88, "DD-r²SCAN": 0.97, "HISS": 1.01, "r²SCAN": 0.77}, "phonon_energy_meV": {"HSE06": 27, "DD-r²SCAN": 27, "HISS": 27, "r²SCAN": 26}, "Huang_Rhys_factor": {"HSE06": 25.0, "DD-r²SCAN": 29.0, "HISS": 30.0, "r²SCAN": 22.0}}], "electron_capture": {"reaction": "Mo_Hf(-3) + e⁻ → Mo_Hf(-4)", "centre": "repulsive", "energy_released_eV": {"HSE06": 0.13, "DD-r²SCAN": 0.38, "HISS": 0.12, "r²SCAN": -0.15}, "Marcus's_barrier_eV": {"HSE06": 0.17, "DD-r²SCAN": 0.09, "HISS": 0.2, "r²SCAN": 0.29}, "absorbed_light_that_frees_the_carrier_eV": {"HSE06": 1.07, "DD-r²SCAN": 1.4, "HISS": 1.16, "r²SCAN": 0.71}, "doubts_on_the_cross_section": "A point charge overstates the repulsion of so heavy or weakly screened a carrier.", "direct_multiphonon_cross_section_at_300_K_cm²": {"HSE06": 4.6e-23, "DD-r²SCAN": 1.1e-21, "HISS": 1.1e-23, "r²SCAN": "under 1e-24"}, "its_range_among_the_hybrids_in_decades": 2.0, "in_HSE06": {"coupling_eV_per_u½Å": 0.02, "coupling_taken_at": "Mo_Hf(-4)", "Sommerfeld_factor_at_300_K": 4.6e-06, "coefficient_at_300_K_cm³_per_s": 4.3e-16, "cross_section_cm²": {"150 K": "under 1e-24", "450 K": 1.2e-21}, "its_activation_energy_near_300_K_eV": 0.23}}, "hole_capture": {"reaction": "Mo_Hf(-4) + h⁺ → Mo_Hf(-3)", "centre": "attractive", "energy_released_eV": {"HSE06": 5.59, "DD-r²SCAN": 6.2, "HISS": 6.46, "r²SCAN": 4.74}, "barrier_rests_on_an_extended_curve_in": "HSE06, DD-r²SCAN, HISS and r²SCAN", "barrier_on_the_curves_eV": {"HSE06": "over 2.5", "DD-r²SCAN": "over 2.5", "HISS": "over 2.5", "r²SCAN": "over 2.5"}, "Marcus's_barrier_eV": {"HSE06": "over 2.5", "DD-r²SCAN": "over 2.5", "HISS": "over 2.5", "r²SCAN": "over 2.5"}, "emitted_light_eV": {"HSE06": 4.65, "DD-r²SCAN": 5.18, "HISS": 5.41, "r²SCAN": 3.88}, "its_width_at_0_K_eV": {"HSE06": 0.47, "DD-r²SCAN": 0.48, "HISS": 0.49, "r²SCAN": 0.46}, "doubts_on_the_cross_section": "In HSE06 the capture releases over three times its relaxation energy, where one vibration gives far too little, and other routes usually take over. The coupling along the line is very weak, as it is where symmetry forbids it, so other vibrations, or a band just past the edge, may carry the capture. An attractive centre often captures much faster through its hydrogen-like states.", "direct_multiphonon_cross_section_at_300_K_cm²": {"HSE06": "under 1e-24", "DD-r²SCAN": "under 1e-24", "HISS": "under 1e-24", "r²SCAN": "under 1e-24"}, "in_HSE06": {"coupling_eV_per_u½Å": 0.0003, "coupling_taken_at": "Mo_Hf(-4)", "Sommerfeld_factor_at_300_K": 60.0}}, "agreement_between_methods": {"the_level_lies": {"in the gap's upper half": "HSE06, DD-r²SCAN and HISS", "outside the gap": "r²SCAN"}, "the_lower_barrier_on_the_curves_is": {"the electron's": "HSE06, DD-r²SCAN, HISS and r²SCAN"}, "the_electron's_capture_is": {"not inverted": "HSE06, DD-r²SCAN, HISS and r²SCAN"}, "the_hole's_capture_is": {"inverted": "HSE06, DD-r²SCAN, HISS and r²SCAN"}, "range_of_λ_among_the_hybrids_as_percent_of_its_mean": 12}, "atoms_in_HSE06": {"orbital_that_takes_the_carrier": "By Löwdin's projections at x = 0.5 and one k-point, which can make like atoms differ, it has 70% on Mo1 (mostly d) and 6% on Hf3 (mostly d), and 1% on the half of the atoms that is furthest from the defect.", "bonds_and_near_distances_that_change_most_Å_from_-3_to_-4": ["Hf2–Mo1 2.928 → 2.742", "O6–Mo1 2.604 → 2.775", "Hf3–O5 2.150 → 2.055", "O1–Mo1 2.050 → 2.133", "Hf3–O8 2.105 → 2.182", "Hf3–O7 2.106 → 2.175"], "columns": "atom | place at x = 0, in Å from the defect's middle | move to x = 1, in Å | moments at x = 0 and 1, in μB | Bader charges likewise", "nearest_atoms": ["Mo1 | 0.00 0.00 0.00 | -0.10 0.09 0.11 | 1.00 0.00 | 1.26 0.90", "O1 | 1.68 -1.13 -0.30 | -0.05 0.04 0.03 | 0.04 0.00 | -1.31 -1.31", "O2 | 1.13 1.35 1.15 | 0.06 0.02 0.02 | 0.00 0.00 | -1.30 -1.29", "O3 | 0.98 1.40 -1.29 | -0.03 0.04 0.00 | 0.03 0.00 | -1.32 -1.31", "O4 | -1.21 -1.67 0.71 | 0.06 -0.06 -0.03 | 0.03 0.00 | -1.39 -1.39", "O5 | -1.84 1.15 0.48 | -0.16 0.10 0.10 | 0.02 0.00 | -1.41 -1.39", "O6 | -0.81 -1.52 -1.95 | -0.02 -0.03 -0.05 | 0.00 0.00 | -1.38 -1.38", "Hf1 | 2.17 -0.38 1.55 | -0.03 0.00 0.01 | -0.05 0.00 | 2.52 2.50", "Hf2 | -0.51 2.05 2.03 | 0.00 -0.01 -0.03 | -0.06 0.00 | 2.56 2.45", "Hf3 | -2.67 -0.44 1.67 | 0.08 0.02 -0.04 | -0.01 0.00 | 2.71 2.59", "O7 | -4.49 0.60 1.40 | -0.03 -0.03 0.01 | 0.00 0.00 | -1.36 -1.36", "O8 | -3.93 -1.96 2.42 | 0.02 -0.02 -0.01 | 0.00 0.00 | -1.37 -1.37"]}, "curves_in_HSE06": {"columns": "x | Q in u½Å | the cell's energy in eV above its own minimum, of Mo_Hf(-3) | of Mo_Hf(-4). Brackets mark a point that the curve leaves out, as one charge's electrons are changing their state there or before it, and a dash one that wasn't obtained.", "points": ["-2.10 | -5.93 | 2.528 | –", "-1.53 | -4.32 | 1.395 | (2.760)", "-0.99 | -2.80 | 0.594 | (1.919)", "-0.47 | -1.33 | 0.135 | 1.176", "0.00 | 0.00 | 0.000 | 0.596", "0.25 | 0.71 | 0.040 | 0.351", "0.50 | 1.41 | 0.160 | 0.163", "0.75 | 2.12 | 0.363 | 0.042", "1.00 | 2.82 | 0.651 | 0.000", "1.46 | 4.12 | 1.407 | 0.159", "1.88 | 5.31 | 2.372 | 0.620", "2.30 | 6.49 | (3.620) | 1.417", "2.73 | 7.69 | – | 2.616"]}, "host_crystal": {"primitive_cell_Å": ["5.1136 0.0000 -0.0068", "0.0000 5.1816 0.0000", "-0.8647 0.0000 5.2237"], "supercell_matrix": [[-1, 2, -1], [1, 2, 1], [2, -1, -1]], "nearest_image_Å": 12.4, "means_over_directions_in_r²SCAN": {"optical_permittivity": 4.55, "static_permittivity": 17.6, "mean_longitudinal_optical_phonon_meV": 83}, "masses_of_one_band_and_valley_in_HSE06": {"electron": {"density_of_states": 1.6, "harmonic_mean": 1.3}, "hole": {"density_of_states": 3.1, "harmonic_mean": 2.7}}}, "notes_on_the_results": {"notes_with_values_in_HSE06_unless_they_name_another_method": ["This Mo_Hf(-3) lies 0.05 eV above the lowest that was found at that charge. The level between the two charges' lowest states is at 5.64 eV from the valence band's edge.", "Mo_Hf(-3) is never the lowest charge (a negative U), by at least 0.05 eV: -1 and -4 are equal at 5.69 eV from the valence band's edge.", "In r²SCAN the level lies outside the gap, so one of the two charges would give up its carrier to a band."]}, "run_times": ["HSE06 relaxation and search for lower electronic states in our DFT code, 3 runs (144 atoms): 42 to 64 s each on one H200.", "HSE06 in our DFT code: both charges' relaxations, the points of both curves, and the searches for lower electronic states (144 atoms): 282 s on one H200.", "HSE06 relaxation of the perfect supercell, and band edges in the primitive cell, in our DFT code (144 atoms): 19 s on one H200.", "HSE06 electron–phonon couplings with the band edges in our DFT code (144 atoms): 72 s on one H200.", "DD-r²SCAN in our DFT code: both charges' relaxations, the points of both curves, and the searches for lower electronic states (144 atoms): 415 s on one H200.", "DD-r²SCAN relaxation of the perfect supercell, and band edges in the primitive cell, in our DFT code (144 atoms): 17 s on one H200.", "HISS in our DFT code: both charges' relaxations, the points of both curves, and the searches for lower electronic states (144 atoms): 442 s on one H200.", "HISS relaxation of the perfect supercell, and band edges in the primitive cell, in our DFT code (144 atoms): 49 s on one H200.", "r²SCAN in our DFT code: both charges' relaxations, the points of both curves, and the searches for lower electronic states (144 atoms): 1,883 s on 32 vCPUs (Intel Xeon).", "r²SCAN relaxation of the perfect supercell, and band edges in the primitive cell, in our DFT code (144 atoms): 20 s on 32 vCPUs (AMD EPYC)."]}